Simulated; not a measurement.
{"formula": "CsGdZnTe3", "space_group": "Cmcm", "property": "relaxed structure and ground state", "method": {"name": "HSEsol", "program": "dft", "in_general": "The crystal is relaxed with density functional theory in a plane-wave PAW code, using HSEsol, a hybrid of PBEsol with a quarter of exact exchange at short range, with spin. DFT starts from a learned potential's guess (PET-MAD or PET-OMat) where that lies near the starting structure, and from the starting structure too where the guess goes far. A few collinear magnetic orders are tried wherever a moment survives, and the relaxation keeps the starting symmetry unless such an order lowers it. All this is at 0 K, for perfectly ordered crystals, without zero-point energy, spin–orbit coupling, a Hubbard U or long-range dispersion forces. Here r²SCAN relaxes each crystal first and searches its magnetic orders. HSEsol then relaxes it again on a coarser k-mesh, and its energy is corrected to the usual mesh by the change that r²SCAN shows between the two. In HSE06, where we tested it, that leaves an error of about 2 meV per atom in an insulator, and up to 20 in a metal. Where both functionals give a crystal no moments and a gap of over 0.15 eV, and r²SCAN shows that the coarser mesh displaces its structure, that is corrected in the same way.", "caveats": ["HSEsol keeps HSE06's screening length, which HSE06's authors chose partly by its agreement with 13 solids' measured band gaps, and this crystal may have been among them."]}, "caution": "Some of these results are doubtful; see the notes after them.", "structure": {"cell": {"a": 4.405, "b": 16.752, "c": 11.676}, "sites": [["Cs", "4c", 0, 0.2547, 0.25], ["Gd", "4a", 0, 0, 0], ["Zn", "4c", 0, 0.5371, 0.25], ["Te", "4c", 0, 0.9399, 0.25], ["Te", "8f", 0, 0.378, 0.5611]], "relaxed_in": "HSEsol", "starting_structure": "a measured one from the Crystallography Open Database", "before_relaxation": {"space_group": "Cmcm", "cell": {"a": 4.416, "b": 16.715, "c": 11.699}, "sites": [["Cs", "4c", 0, 0.2562, 0.25], ["Gd", "4a", 0, 0, 0], ["Zn", "4c", 0, 0.54, 0.25], ["Te", "4c", 0, 0.9411, 0.25], ["Te", "8f", 0, 0.3762, 0.5584]]}}, "values": {"volume_Å3_per_atom": 35.89, "density_g_per_cm3": 5.69, "formation_energy_eV_per_atom": -1.274, "band_gap_eV": 2.05, "magnetic_order": "antiferromagnetic", "net_spin_moment_μB_per_formula_unit": 0.0, "largest_atomic_spin_moment_μB": 7.04}, "measured": ["Measured at 153 K: a = 4.416 Å, b = 16.715 Å and c = 11.699 Å (Yao et al., Inorganic Chemistry, 2004; COD 4312032). The relaxed volume is 0.2% smaller. In the measured cell, the relaxed fractional coordinates put every atom within 0.05 Å of its measured place."], "notes_on_the_results": {"notes": ["Relaxed CsGdZnTe₃: space group Cmcm, 12 atoms in the primitive cell, 35.89 Å³ per atom, 5.69 g/cm³", "Neighbours: Cs has 8 Te (2 at 3.80, 4 at 3.83 and 2 at 4.18 Å). Gd has 6 Te at 3.09 Å [GdTe₆ octahedron]. Zn has 4 Te (2 at 2.62 and 2 at 2.74 Å) [ZnTe₄ tetrahedron, angles 107 to 114°]. Te1 has 2 Zn at 2.74 Å (107° apart), 2 Gd at 3.09 Å and 2 Cs at 3.80 Å. Te2 has 1 Zn at 2.62 Å, 2 Gd at 3.09 Å and 3 Cs (2 at 3.83 and 1 at 4.18 Å). The shortest Gd–Zn distance is 3.71 Å.", "Formation energy: −1.274 eV per atom, from bcc Cs (space group Im-3m), ferromagnetic hcp Gd (space group P6_3/mmc), hcp Zn (space group P6_3/mmc) and trigonal Te (space group P3_121).", "Magnetism: antiferromagnetic, with no net moment. Spins are opposed in all of the Gd–Gd pairs at 4.40 Å and in all at 5.84 Å. The spins form alternating (112) layers, 3.4 Å apart. The pairs that Te bridges at over 140° are Gd–Te–Gd at 5.84 Å (142°), all opposed. The moments within atomic spheres, whose radii are about 0.4 of each atom's shortest bond and so grow with it, are Gd ±7.04 μB. r²SCAN searched the magnetic orders from nine collinear starts, and its best with opposed spins was then relaxed in HSEsol, as were parallel spins. In HSEsol it lies 1.6 meV per Gd below them. In r²SCAN itself, the best order with opposed spins lies 2.1 meV per Gd below parallel spins.", "r²SCAN had relaxed the crystal to 37.40 Å³ per atom.", "Band gap (HSEsol): 2.05 eV on the run's own k-mesh. The search for edges between its points didn't find this state of the orbitals again, so the gap may be smaller."], "on_the_method": {"caveats": ["The search for edges between its points didn't find this state of the orbitals again, so the gap may be smaller."]}}, "run_times": {"this_calculation": ["r²SCAN single point, 13 runs (spin-polarised): from 12 s (12 atoms, 16 k-points) to 78 s (24 atoms, 12 k-points, light settings) on 4 vCPUs, summing to 8.2 min.", "r²SCAN single point, 4 runs (spin-polarised): from 7 s (24 atoms, 12 k-points, light settings) to 23 s (24 atoms, 48 k-points) on 16 vCPUs, summing to 54 s.", "r²SCAN relaxation, 4 runs (spin-polarised): from 14 s (12 atoms, 120 k-points, 2 steps) to 44 s (24 atoms, 72 k-points, 2 steps) on 16 vCPUs, summing to 1.8 min.", "HSEsol single point, 3 runs (24 atoms, 8 k-points, spin-polarised): 4.1 to 11 min each on 32 vCPUs (AMD EPYC), summing to 25 min.", "HSEsol single point, 2 runs (12 atoms, 16 k-points, spin-polarised): 2.5 to 2.7 min each on 16 vCPUs (AMD EPYC).", "PBEsol+U single point, 3 runs (spin-polarised): from 11 s (24 atoms, 4 k-points) to 27 s (12 atoms, 10 k-points) on 4 vCPUs, summing to 61 s.", "HSEsol relaxation (24 atoms, 8 k-points, spin-polarised, 7 steps): 2.2 h on 32 vCPUs (Intel Xeon).", "HSEsol relaxation (12 atoms, 16 k-points, spin-polarised, 7 steps): 11 min on 16 vCPUs (AMD EPYC).", "r²SCAN single point with band energies, 2 runs (24 atoms, 48 k-points, spin-polarised): 35 s (bands at 16 k-points) and 75 s (bands at 54 k-points) on 16 vCPUs (Intel Xeon).", "HSEsol single point with band energies (24 atoms, 8 k-points, bands at 3 k-points, spin-polarised): 7.6 min on 32 vCPUs (AMD EPYC).", "Together these used 94 vCPU-hours."]}}